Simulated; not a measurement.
{"formula": "SrLuCuS3", "space_group": "Cmcm", "property": "infrared spectrum", "method": {"name": "r²SCAN, from the harmonic vibrations at Γ and the Born charges", "program": "dft", "known_error": "In our tests of r²SCAN on 200 measured infrared and Raman lines of 41 crystals, half of the frequencies were within 1.6% and nine in ten within 7%, soft ones worst, but no intensity was compared with a measurement."}, "notes": ["By symmetry, the optical modes are 5Ag + 4B1g + B2g + 5B3g, seen in Raman spectra alone; 6B1u + 6B2u + 4B3u, seen in infrared spectra alone; and 2Au, seen in neither.", "Only a few kinds of bond are examined in naming a mode's motion, so it may also stretch others.", "The lines are at their harmonic, transverse frequencies. Stability away from Γ wasn't calculated. Intensities are areas, averaged over directions and for a mole of the formula as it's written. A relative one has the largest as 100, and is null where symmetry forbids the line. Brackets give the direction of the field that is absorbed. Only the main shares of the kinetic energy are given.", "The remaining notes are on the crystal's structure and ground state.", "r²SCAN puts Cu's and Ag's filled d levels too high, so such a compound's gap is typically 0.6 to 1.1 eV too narrow, and can close."], "structure": {"cell": {"a": 3.889, "b": 12.977, "c": 10.01}, "sites": [["Sr", "4c", 0, 0.2518, 0.25], ["Lu", "4a", 0, 0, 0], ["Cu", "4c", 0, 0.5283, 0.25], ["S", "4c", 0, 0.9256, 0.25], ["S", "8f", 0, 0.3653, 0.5648]], "relaxed_in": "r²SCAN", "starting_structure": "a measured one from the Crystallography Open Database"}, "values": {"infrared_active_lines": 16, "strongest_line_cm-1": 191, "its_intensity_km_per_mol": 669, "total_intensity_km_per_mol": 1957, "highest_polar_longitudinal_frequency_cm-1": 300, "lines": [{"frequency_cm-1": 55, "symmetry": "B1u (∥ c)", "relative_intensity": 3, "raman_active": false, "kinetic_energy": "Lu 44%, Sr 42%"}, {"frequency_cm-1": 65, "symmetry": "Au", "relative_intensity": null, "raman_active": false, "kinetic_energy": "Lu 88%"}, {"frequency_cm-1": 75, "symmetry": "B1g", "relative_intensity": null, "raman_active": true, "kinetic_energy": "Cu 52%, Sr 37%"}, {"frequency_cm-1": 80, "symmetry": "Ag", "relative_intensity": null, "raman_active": true, "kinetic_energy": "Cu 48%, Sr 36%, S 16%"}, {"frequency_cm-1": 83, "symmetry": "B3g", "relative_intensity": null, "raman_active": true, "kinetic_energy": "Sr 87%"}, {"frequency_cm-1": 84, "symmetry": "B3u (∥ a)", "relative_intensity": 0, "raman_active": false, "kinetic_energy": "Cu 45%, Lu 40%"}, {"frequency_cm-1": 100, "symmetry": "B1u (∥ c)", "relative_intensity": 6, "raman_active": false, "kinetic_energy": "Lu 51%, Sr 35%"}, {"frequency_cm-1": 104, "symmetry": "B1g", "relative_intensity": null, "raman_active": true, "kinetic_energy": "Sr 58%, Cu 39%"}, {"frequency_cm-1": 104, "symmetry": "B3u (∥ a)", "relative_intensity": 0, "raman_active": false, "kinetic_energy": "Sr 61%, Cu 31%"}, {"frequency_cm-1": 107, "symmetry": "B2u (∥ b)", "relative_intensity": 2, "raman_active": false, "kinetic_energy": "Cu 61%, Lu 30%"}, {"frequency_cm-1": 113, "symmetry": "B1u (∥ c)", "relative_intensity": 8, "raman_active": false, "kinetic_energy": "Cu 48%, Lu 36%, S 15%"}, {"frequency_cm-1": 114, "symmetry": "B3g", "relative_intensity": null, "raman_active": true, "kinetic_energy": "Cu 78%"}, {"frequency_cm-1": 127, "symmetry": "B2u (∥ b)", "relative_intensity": 0, "raman_active": false, "kinetic_energy": "Lu 93%"}, {"frequency_cm-1": 128, "symmetry": "Ag", "relative_intensity": null, "raman_active": true, "kinetic_energy": "Sr 61%, Cu 34%"}, {"frequency_cm-1": 137, "symmetry": "B2u (∥ b)", "relative_intensity": 22, "raman_active": false, "kinetic_energy": "Sr 78%"}, {"frequency_cm-1": 187, "symmetry": "Au", "relative_intensity": null, "raman_active": false, "kinetic_energy": "S 88%"}, {"frequency_cm-1": 191, "symmetry": "B3u (∥ a)", "relative_intensity": 100, "raman_active": false, "kinetic_energy": "S 79%"}, {"frequency_cm-1": 200, "symmetry": "B1u (∥ c)", "relative_intensity": 73, "raman_active": false, "kinetic_energy": "S 75%"}, {"frequency_cm-1": 217, "symmetry": "B2g", "relative_intensity": null, "raman_active": true, "kinetic_energy": "S 100%"}, {"frequency_cm-1": 219, "symmetry": "B1g", "relative_intensity": null, "raman_active": true, "kinetic_energy": "S 96%"}, {"frequency_cm-1": 235, "symmetry": "B3g", "relative_intensity": null, "raman_active": true, "kinetic_energy": "S 91%"}, {"frequency_cm-1": 236, "symmetry": "B2u (∥ b)", "relative_intensity": 56, "raman_active": false, "kinetic_energy": "S 72%, Lu 16%"}, {"frequency_cm-1": 236, "symmetry": "B1u (∥ c)", "relative_intensity": 13, "raman_active": false, "kinetic_energy": "S 79%"}, {"frequency_cm-1": 242, "symmetry": "Ag", "relative_intensity": null, "raman_active": true, "kinetic_energy": "S 82%, Cu 17%", "motion": "stretches Cu–S"}, {"frequency_cm-1": 251, "symmetry": "B1g", "relative_intensity": null, "raman_active": true, "kinetic_energy": "S 91%", "motion": "stretches Cu–S"}, {"frequency_cm-1": 254, "symmetry": "B3u (∥ a)", "relative_intensity": 5, "raman_active": false, "kinetic_energy": "S 91%", "motion": "stretches Cu–S"}, {"frequency_cm-1": 271, "symmetry": "Ag", "relative_intensity": null, "raman_active": true, "kinetic_energy": "S 98%"}, {"frequency_cm-1": 271, "symmetry": "B2u (∥ b)", "relative_intensity": 0, "raman_active": false, "kinetic_energy": "S 90%"}, {"frequency_cm-1": 279, "symmetry": "B1u (∥ c)", "relative_intensity": 4, "raman_active": false, "kinetic_energy": "S 89%", "motion": "stretches Cu–S"}, {"frequency_cm-1": 280, "symmetry": "B3g", "relative_intensity": null, "raman_active": true, "kinetic_energy": "S 88%", "motion": "stretches Cu–S"}, {"frequency_cm-1": 284, "symmetry": "B2u (∥ b)", "relative_intensity": 0, "raman_active": false, "kinetic_energy": "S 94%", "motion": "stretches Cu–S"}, {"frequency_cm-1": 305, "symmetry": "Ag", "relative_intensity": null, "raman_active": true, "kinetic_energy": "S 99%"}, {"frequency_cm-1": 308, "symmetry": "B3g", "relative_intensity": null, "raman_active": true, "kinetic_energy": "S 99%"}]}, "ground_state": {"method": "r²SCAN", "program": "dft", "energy_above_hull_meV_per_atom": 0, "magnetic_order": "none"}, "notes_on_the_results": {"notes": ["The Born charges, as means over directions and each element's atoms, are 2.79 for Sr, 3.66 for Lu, 0.32 for Cu and −2.26 for S. A line's dipole needn't follow from the mean Born charges, since their principal values run from 2.25 to 4.43 for Lu and from −2.93 to −1.78 for S.", "The remaining notes are on the crystal's structure and ground state.", "An estimate puts this formula's other structure higher. It rests on a stored DFT result in the DFT code's r²SCAN+rVV10, shifted by a fit to the scale of the DFT code's r²SCAN. Only the shift depends on a structure that a learned potential relaxed."]}, "run_times": {"this_property": ["r²SCAN DFPT Γ-point phonons, permittivity and Born charges with their ground state (12 atoms, 81 k-points, further k-points of its own for the field's response): 51 s on 16 vCPUs (AMD EPYC)."]}}